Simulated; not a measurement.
{"formula": "Ba2Ag2Au3", "space_group": "Cmcm", "property": "plasma frequency and Fermi velocity", "method": {"name": "r²SCAN", "program": "The DFT code and BoltzTraP2 26.3.1", "known_error": "In our tests on 28 metals, its plasma frequencies missed the measured ones by 13% in the median and were mostly too high, most of all in the magnets Fe and FeSn, at 1.7 and 2.6 times the measured."}, "notes": ["BoltzTraP2 interpolated the bands from 268 irreducible k-points. The sums over the Fermi surface are at 300 K, without spin–orbit coupling. The plasma frequency is Drude's, unscreened. All electrons are taken to have one mean free path λ, which isn't calculated. Correlations that make electrons heavier are left out."], "structure": {"cell": {"a": 4.601, "b": 20.601, "c": 7.864}, "sites": [["Ba", "4c", 0, 0.0618, 0.25], ["Ba", "4c", 0, 0.8407, 0.25], ["Ag", "8f", 0, 0.309, 0.5615], ["Au", "4c", 0, 0.2244, 0.25], ["Au", "8f", 0, 0.4382, 0.0681]], "relaxed_in": "r²SCAN", "starting_structure": "a calculated one from the Alexandria database"}, "values": {"plasma_frequency_eV": 2.83, "rms_fermi_velocity_1e5_m_per_s": 5.62, "resistivity_times_mean_free_path_1e-16_ohm_m2": 36.5, "lowest_plasma_frequency_eV": 2.49, "highest_plasma_frequency_eV": 3.07, "resistivity_times_mean_free_path_along_best_axis_1e-16_ohm_m2": 32.9, "resistivity_times_mean_free_path_along_worst_axis_1e-16_ohm_m2": 45.1}, "ground_state": {"method": "r²SCAN", "program": "dft", "energy_above_hull_meV_per_atom": 30, "magnetic_order": "none"}, "notes_on_the_results": {"notes": ["The plasma frequency is 3.07 eV along c, 2.89 along a and 2.49 along b, with a root mean square of 2.83. On their own k-mesh, these sums have 0.26 states per eV and atom at the Fermi level.", "The resistivity times λ is 32.9 × 10⁻¹⁶ Ω m² along c, 33.8 along a and 45.1 along b, with a harmonic mean of 36.5."]}, "run_times": {"this_property": ["r²SCAN single point with band energies, 5 runs (14 atoms, 120 k-points): from 8 s (bands at 42 k-points) to 73 s (bands at 320 k-points) on 16 vCPUs, summing to 3.1 min.", "BoltzTraP2, band interpolation and Boltzmann transport, 3 runs (14 atoms): from 3 s (6 bands, 42 irreducible k-points) to 5 s (8 bands, 268 irreducible k-points) on 4 vCPUs (AMD EPYC), summing to 13 s.", "Together these used 51 vCPU-minutes."]}}